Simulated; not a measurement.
{"formula": "CsTlTiSe3", "space_group": "C2/m", "property": "spin–orbit splittings at the band edges", "method": {"name": "r²SCAN with spin–orbit coupling", "program": "dft", "known_error": "In our tests on 11 semiconductors with no atom heavier than tellurium, r²SCAN's split-off energies were typically 5% under the measured ones (in Carrier and Wei, arXiv:cond-mat/0403409), while its gaps are usually too narrow, and its spin splittings have had only one test against measurement (Sakano et al., arXiv:1205.3005)."}, "notes": ["The bands, and so the gap, were made self-consistent with spin–orbit coupling, with no atom moved.", "The crystal has an inversion, which with time reversal keeps every level twofold, so no band's spins are split.", "Coordinates of k are in the reciprocal axes of the conventional cell.", "The remaining notes are on the crystal's structure and ground state.", "The gap in r²SCAN+rVV10 is typically 20 to 30% too narrow, by our tests."], "values": {"r²SCAN_gap_without_the_coupling_eV": 1.56, "r²SCAN_gap_with_the_coupling_eV": 1.54, "valence_top_at": "near k = (0.49, 0.45, 0.04)", "conduction_bottom_at": "near k = (0.25, 0, −0.5)", "valence_spin_splitting_meV": 0, "valence_spin_splitting_coefficient_α_eV_Å": 0, "conduction_spin_splitting_meV": 0, "conduction_spin_splitting_coefficient_α_eV_Å": 0}, "structure": {"cell": {"a": 13.742, "b": 7.158, "c": 10.118, "beta": 124.74}, "sites": [["Cs", "4i", 0.2011, 0, 0.8303], ["Tl", "4i", 0.3944, 0, 0.6069], ["Ti", "4i", 0.1175, 0, 0.1865], ["Se", "4g", 0, 0.2528, 0], ["Se", "4i", 0.1196, 0, 0.4187], ["Se", "4i", 0.313, 0, 0.2599]], "relaxed_in": "r²SCAN+rVV10", "starting_structure": "a guess, made by putting other elements into another crystal's structure, and relaxing or resizing it with learned potentials"}, "ground_state": {"method": "r²SCAN+rVV10", "program": "dft", "energy_above_hull_meV_per_atom": 25, "magnetic_order": "none"}, "notes_on_the_results": {"notes": ["Without the coupling, neither edge is a threefold level that lies clear of the other bands, so no split-off energy is given."]}, "run_times": {"this_property": ["r²SCAN single point, 2 runs (12 atoms): 18 s (30 k-points) and 45 s (108 k-points) on 4 vCPUs (Intel Xeon).", "r²SCAN single point with band energies, 2 runs (12 atoms, 30 k-points): 7 s (bands at 73 k-points) and 15 s (bands at 55 k-points) on 16 vCPUs.", "r²SCAN+SOC single point with band energies (12 atoms, 30 k-points, with a search for the band edges over many further k-points): 39 s on 16 vCPUs (Intel Xeon).", "Together these used 20 vCPU-minutes."]}}